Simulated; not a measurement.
{"formula": "CuTi6N4", "space_group": "Cmcm", "property": "band gap", "method": {"name": "HSE06, without phonons or spin–orbit coupling", "program": "dft", "known_error": "In our tests HSE06 closed several narrow gaps, of up to 0.3 eV, and an optical one of 0.75 eV. A zero can also be false where the real crystal has a lower symmetry."}, "notes": ["The calculation keeps the crystal's symmetry, so it could miss a gap that needs orbitals or charges to order, or atoms to pair."], "values": {"band_gap_eV": 0.0}, "structure": {"cell": {"a": 3.043, "b": 10.146, "c": 15.778}, "sites": [["Cu", "4c", 0, 0.1592, 0.25], ["Ti", "4a", 0, 0, 0], ["Ti", "4c", 0, 0.8527, 0.25], ["Ti", "8f", 0, 0.2774, 0.0792], ["Ti", "8f", 0, 0.4636, 0.6499], ["N", "8f", 0, 0.0924, 0.6216], ["N", "8f", 0, 0.3624, 0.5398]], "relaxed_in": "r²SCAN", "starting_structure": "a calculated one from the Alexandria database"}, "ground_state": {"method": "r²SCAN", "program": "dft", "energy_above_hull_meV_per_atom": 7, "band_gap_eV": 0.0, "magnetic_order": "none"}, "run_times": {"this_property": ["HSE06 single point with band energies (22 atoms, 96 k-points, bands at 6 k-points): 84 s on 16 vCPUs (AMD EPYC).", "HSE06 single point (22 atoms, 96 k-points): 66 s on 16 vCPUs (AMD EPYC).", "Together these used 40 vCPU-minutes."]}}